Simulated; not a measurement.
{"formula": "Cs2PdAuBr6", "space_group": "I4/mmm", "property": "Bader charges", "method": {"name": "r²SCAN+rVV10, with Bader's analysis of the density", "program": "our DFT code", "known_error": "In our tests on over 100 crystals, our DFT code's and VASP's mean charges of an element differed by 0.01 e in the median, and by about 0.3 e at most, in perchlorates, where our DFT code's match a calculation with all the electrons."}, "notes": ["Sites are numbered by element in the order of the structure's list, and are given only where an element's atoms differ by 0.05 e or more.", "A Bader charge is not an oxidation state: in a salt it's usually smaller, and in an alloy it also counts how the atoms share the space.", "Our own script averages the atoms' charges, and gives any maximum of the density on a bond between two like atoms of a non-metal or metalloid to those atoms.", "Electrons between the atoms, as in an electride, count as an atom's unless the density has a maximum there.", "The values leave out spin–orbit coupling."], "caution": "The crystal's structure or ground state is in some doubt; see the notes after the results.", "values": {"mean_charges_e": {"Cs": 0.85, "Pd": 0.53, "Au": 0.41, "Br": -0.44}, "charges_of_unlike_sites_e": {"Br1": -0.48, "Br2": -0.42}, "mean_basin_volumes_Å3": {"Cs": 36.1, "Pd": 16.2, "Au": 20.6, "Br": 32.2}}, "structure": {"cell": {"a": 7.426, "c": 10.96}, "sites": [["Cs", "4d", 0, 0.5, 0.25], ["Pd", "2a", 0, 0, 0], ["Au", "2b", 0, 0, 0.5], ["Br", "4e", 0, 0, 0.2281], ["Br", "8h", 0.2518, 0.2518, 0]], "relaxed_in": "r²SCAN+rVV10", "starting_structure": "a calculated one, made by putting other elements into a structure from the Materials Project or the Crystallography Open Database and relaxing it with the learned potential PET-OMat"}, "ground_state": {"method": "r²SCAN+rVV10", "program": "our DFT code", "energy_above_hull_meV_per_atom": 10, "magnetic_order": "none"}, "notes_on_the_results": {"notes": ["The remaining notes are on the crystal's structure and ground state.", "In our runs, under 1% of the halogen-rich crystals that began from a measured structure were metals without moments. So the real crystal may distort, split its valences or take moments, and have a gap, though HSE06 seldom opened one in such a metal's own structure."]}, "run_times": {"this_property": ["Our DFT code, r²SCAN+rVV10 single point with Bader charges (10 atoms, 7×7×7 k-mesh): 29 s on 4 vCPUs (Intel Xeon)."]}}